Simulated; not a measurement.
{"film": "amorphous MgSiO₃", "guest": "Ca", "method": "Plane-wave PAW DFT in our DFT code, at Γ, in fixed periodic cells with one added atom of the guest. Many starts were proposed by a learned potential, and r²SCAN found every structure here, with a cutoff of 330 eV, coarse grids and a held total spin. Energies are single points at those structures, with a free spin and the program's search for lower electronic states, in r²SCAN, r²SCAN+rVV10 and PBEsol at 570 eV, and in HSE06 and DD-PBE0 at 510 eV. (The cutoffs are smooth, and the program's warnings quote their upper ends, 10% higher.) Another method may prefer another site, spin or path than r²SCAN's. DD-PBE0 is PBE0 with 1/ε∞ of exact exchange, here 0.4. A full shell with a wide gap was tested for a magnetic state only in r²SCAN. There is no spin–orbit coupling, and no thermal or zero-point term. A cell's highest filled and lowest empty Kohn–Sham levels are given where they lie at the guest, shifted for its images, which can put them outside the gap.", "cells": "The film is modelled by 5 periodic cells, with no surface, which were chosen from 8 for a low energy and a wide gap. They were quenched from the melt, with springs to keep hot anions from pairing: 5 by the learned potential NEP89, under 1 GPa, at a median of about 9 K/ps. The learned potential PET-MAD-S 1.6 then annealed each briefly and kept whichever of 210 or more local disturbances lowered it, and r²SCAN+rVV10 relaxed it to zero stress. This record uses 2 of them.", "check_against_measurements": "We found no measured energy of solution or charge level to check these against. Ten ions' bonds in silica, two silicate glasses and As₂Se₃ were a mean of 3.7% from those in X-ray absorption, and mostly too long, which missed our mark of 3%. The measured ions have compensating charges nearby, which these lack, and six are in a glass of another composition.", "known_errors": "Cells scatter by a median 0.14 eV, and in 10 trials another seed's first search moved the stablest energy by a mean of 0.15 eV (each about 6% of a typical one), and at worst by 0.65 eV. In cells four times as large, 9 energies at charge +1 moved by a mean of 0.02 eV (about 1%), 16 at +2 by 0.10 eV (2%), and 10 at higher charges by 0.25 eV (5%), and at worst by 0.53 eV. About a tenth of charged sites have a potential that is centred away from the guest, and can be further off. VASP's r²SCAN, at the same structures, differed from 21 energies of solution by a mean of 0.04 eV (1.5%). A search twice as hard found a site over 0.1 eV lower for 16 of 81 charges, and ended that much higher for 3. Real films have rarer and deeper sites, and other defects, than a few small cells do, and their density may differ.", "film_alone": {"atoms_in_a_cell": {"Mg": 22, "O": 66, "Si": 22}, "density_g_per_cm3": 2.81, "r²SCAN_permittivity_at_Γ_as_a_median_of_three_cells": {"static": 7.14, "optical": 2.53}, "gap_at_Γ_eV": {"r²SCAN": 4.49, "r²SCAN+rVV10": 4.39, "PBEsol": 3.8, "HSE06": 5.57, "DD-PBE0": 7.84}}, "definitions": "An energy of solution is that of moving one atom from its own crystal (fcc Ca, relaxed in each semilocal method on a dense mesh), or from the vacuum, to the lowest site found in a cell. Any electrons go to or from the middle of that method's gap. A real contact sets another Fermi level, and each eV higher adds the charge × 1 eV, so a negative energy needn't mean that the metal dissolves. A charge is the whole cell's, and needn't be the guest's oxidation state. Its images are corrected by Kumagai and Oba's scheme. Charges from 0 to +2 were tried. A learned potential relaxed over 100 starts in a cell, in its voids and its bonds, and at each charge r²SCAN relaxed the lowest few and some others. In cell 1 r²SCAN also started from low sites found there for Pt, Mo and Au. In cell 2 r²SCAN also started from low sites found there for W, Rh, Ir and Sr. The guest replaces no atom, so a slow reaction with the film could end lower. A charge has values only if r²SCAN leaves no loose electron, hole or spin in the film in at least half of the cells, though the film's own bonds may take up or give a pair of electrons. A level under 0 or over the gap lies in a band. Two of the film's atoms count as bonded up to 0.33 Å over their covalent radii's sum, unless both are Si, Ge, B or P and they share two or more N, O or C neighbours. A bond is listed as broken or made only if their distance also changes by over 0.5 Å, and a metal's contacts with metals, Si or Ge aren't listed.", "stablest_charge_at_mid-gap": {"r²SCAN": "+2", "r²SCAN+rVV10": "+2", "PBEsol": "+2", "HSE06": "+2", "DD-PBE0": "+2"}, "its_mean_energy_of_solution_eV": {"from_its_crystal": {"r²SCAN": -4.5, "r²SCAN+rVV10": -4.74, "PBEsol": -4.42}, "from_the_free_atom": {"r²SCAN": -6.6, "r²SCAN+rVV10": -6.98, "PBEsol": -6.53, "HSE06": -6.68, "DD-PBE0": -7.27}}, "mean_charge_levels_over_the_valence_edge_eV": {"r²SCAN": {"+2/0": 3.8}, "r²SCAN+rVV10": {"+2/0": 3.78}, "PBEsol": {"+2/0": 3.43}, "HSE06": {"+2/0": 4.7}, "DD-PBE0": {"+2/0": 6.18}}, "methods_agree_on": {"the_stablest_charge": true, "the_sign_from_its_crystal": true, "the_sign_from_the_free_atom": true}, "by_charge": {"0": {"mean_from_its_crystal_eV": {"r²SCAN": -1.38, "r²SCAN+rVV10": -1.58, "PBEsol": -1.36}, "mean_from_the_free_atom_eV": {"r²SCAN": -3.48, "r²SCAN+rVV10": -3.82, "PBEsol": -3.46, "HSE06": -2.85, "DD-PBE0": -2.75}, "r²SCAN_lowest_sites": {"cell 1": {"from_its_crystal_eV": -1.17, "film's_bonds_changed": {"broken": {"Si–O": 2}, "made": {"Si–Si": 1}}, "neighbours_Å": "O 2.26, O 2.33, O 2.39, O 2.44, O 2.46, O 2.58, O 2.78", "cell's_moment_μB": 0, "atoms_within_3.6_Å_of_the_guest_xyz": "O 2.00 -0.16 -1.05; O -0.04 0.38 2.30; O -2.33 0.52 -0.10; O 1.02 2.19 -0.34; O -1.24 -1.05 -1.85; O 1.70 -1.58 1.13; O -0.39 -2.74 0.27; Si 2.58 -1.42 -0.30; Si -2.61 -0.37 -1.48; Mg 2.05 1.51 -2.02; Si 0.69 -2.85 1.49; Si 1.63 2.68 1.05; Si -0.59 1.82 2.73; O 2.59 1.46 1.54; Si -2.73 2.01 0.47; O -1.86 2.27 1.79"}, "cell 2": {"film's_bonds_changed": {"broken": {"Mg–O": 3, "Si–O": 2}, "made": {"Mg–O": 1}}, "neighbours_Å": "O 2.18, O 2.22, O 2.31, O 2.38, O 2.61, O 2.78", "guest's_Bader_charge_e": 1.61, "cell's_moment_μB": 0, "highest_filled_level": {"over_the_film's_valence_edge_eV": 1.3, "share_on_the_guest": 0.01}}}}, "+2": {"mean_from_its_crystal_eV": {"r²SCAN": -4.5, "r²SCAN+rVV10": -4.74, "PBEsol": -4.42}, "mean_from_the_free_atom_eV": {"r²SCAN": -6.6, "r²SCAN+rVV10": -6.98, "PBEsol": -6.53, "HSE06": -6.68, "DD-PBE0": -7.27}, "r²SCAN_lowest_sites": {"cell 1": {"from_its_crystal_eV": -3.87, "charge_correction_in_that_eV": 1.06, "film's_bonds_changed": {"broken": {"Mg–O": 1}, "made": {"Mg–O": 3}}, "neighbours_Å": "O 2.31, O 2.31, O 2.41, O 2.44, O 2.53, O 2.83, O 2.94", "guest's_Bader_charge_e": 1.64, "cell's_moment_μB": 0, "atoms_within_3.6_Å_of_the_guest_xyz": "O 2.12 0.88 -0.26; O 1.04 -2.06 0.11; O -1.08 -0.11 -2.16; O -1.07 0.65 2.10; O 1.29 -0.25 2.15; O 0.43 2.76 0.43; Mg 0.56 -2.12 1.96; O -1.49 -2.05 1.49; Si 2.01 2.36 0.43; Si 0.21 0.44 3.14; Mg -2.72 -0.62 2.00; Mg -0.90 2.73 2.15"}}}}, "charges_with_no_value": {"+1": "In r²SCAN an electron lies in the film, away from the guest, in most or all of the cells."}, "run_times": ["the guest's starting places, by geometry alone, 2 runs: 7 to 10 s each on 4 vCPUs (AMD EPYC 9755).", "relaxations with a learned potential, and not DFT, 12 runs (111 atoms): 5 to 60 s each on one shared H100.", "relaxations at each charge, in r²SCAN at the searches' cutoff, in our DFT code, 2 runs (111 atoms): 42 to 57 s each on one H100.", "relaxations at each charge, in r²SCAN at the searches' cutoff, in our DFT code, 5 runs (111 atoms): 38 to 237 s each on 4 vCPUs (AMD EPYC 9755).", "single points in r²SCAN, then r²SCAN+rVV10, then PBEsol, with the search for lower states, in our DFT code, 6 runs (110 to 111 atoms): 44 to 135 s each on 8 vCPUs (AMD EPYC, AMD EPYC 9755).", "single points in HSE06, then DD-PBE0, with the search for lower states, in our DFT code, 2 runs (110 atoms): 12 s each on one H200.", "relaxations of the film with the guest taken out, in r²SCAN at the searches' cutoff, in our DFT code, 3 runs (110 atoms): 129 to 314 s each on 4 vCPUs (AMD EPYC 9755).", "single points in r²SCAN, with the search for lower states, in our DFT code, 3 runs (110 atoms): 57 to 136 s each on 8 vCPUs (AMD EPYC 9755).", "single points in HSE06, then DD-PBE0, with the search for lower states, in our DFT code, 4 runs (111 atoms): 15 to 16 s each on one H100.", "the free atom in r²SCAN, in our DFT code (1 atoms): 54 s on 8 vCPUs (AMD EPYC).", "the free atom in r²SCAN+rVV10, in our DFT code (1 atoms): 56 s on 8 vCPUs (AMD EPYC).", "the free atom in PBEsol, in our DFT code (1 atoms): 7 s on 8 vCPUs (AMD EPYC).", "the free atom in HSE06, in our DFT code (1 atoms): 33 s on 8 vCPUs (AMD EPYC).", "the free atom in DD-PBE0, in our DFT code (1 atoms): 51 s on 8 vCPUs (AMD EPYC 9755).", "the guest's own crystal, relaxed in r²SCAN, in our DFT code (1 atoms): 35 s on 8 vCPUs (AMD EPYC).", "the guest's own crystal, relaxed in r²SCAN+rVV10, in our DFT code (1 atoms): 47 s on 8 vCPUs (AMD EPYC).", "the guest's own crystal, relaxed in PBEsol, in our DFT code (1 atoms): 14 s on 8 vCPUs (AMD EPYC)."]}